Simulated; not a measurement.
{"formula": "Y5Bi3", "space_group": "Pnma", "property": "plasma frequency and Fermi velocity", "method": {"name": "r²SCAN+rVV10", "program": "The DFT code and BoltzTraP2 26.3.1", "known_error": "In our tests on 28 metals, its plasma frequencies missed the measured ones by 13% in the median and were mostly too high, most of all in the magnets Fe and FeSn, at 1.7 and 2.6 times the measured."}, "notes": ["BoltzTraP2 interpolated the bands from 1239 irreducible k-points. The sums over the Fermi surface are at 300 K, without spin–orbit coupling. The plasma frequency is Drude's, unscreened. All electrons are taken to have one mean free path λ, which isn't calculated. Correlations that make electrons heavier are left out.", "These are the figures of the magnetic order that is given, and can change much with that order."], "caution": "The crystal's structure or ground state is in some doubt; see the notes after the results.", "structure": {"cell": {"a": 8.217, "b": 9.468, "c": 12.032}, "sites": [["Y", "4c", 0.026, 0.25, 0.0101], ["Y", "4c", 0.1859, 0.25, 0.2813], ["Y", "4c", 0.3536, 0.25, 0.7881], ["Y", "8d", 0.1928, 0.0615, 0.559], ["Bi", "4c", 0.4089, 0.25, 0.0435], ["Bi", "8d", 0.0654, 0.004, 0.8259]], "relaxed_in": "r²SCAN+rVV10", "starting_structure": "a measured one from the Crystallography Open Database"}, "values": {"plasma_frequency_eV": 0.95, "rms_fermi_velocity_1e5_m_per_s": 1.6, "resistivity_times_mean_free_path_1e-16_ohm_m2": 95.0, "lowest_plasma_frequency_eV": 0.72, "highest_plasma_frequency_eV": 1.11, "resistivity_times_mean_free_path_along_best_axis_1e-16_ohm_m2": 74.7, "resistivity_times_mean_free_path_along_worst_axis_1e-16_ohm_m2": 157}, "ground_state": {"method": "r²SCAN+rVV10", "program": "dft", "energy_above_hull_meV_per_atom": 0, "magnetic_order": "antiferromagnetic"}, "notes_on_the_results": {"notes": ["The plasma frequency is 1.11 eV along b, 0.99 along a and 0.72 along c, with a root mean square of 0.95. On their own k-mesh, these sums have 0.39 states per eV and atom at the Fermi level.", "The resistivity times λ is 74.7 × 10⁻¹⁶ Ω m² along b, 84.3 along a and 157 along c, with a harmonic mean of 95.0.", "The remaining notes are on the crystal's structure and ground state.", "Only some starts reach its moments, and DFT often gives such a metal moments that the real one lacks, so this one's may not be real."]}, "run_times": {"this_property": ["r²SCAN+rVV10 single point with band energies, 13 runs (32 atoms, 96 k-points, spin-polarised): from 2.3 min (bands at 32 k-points) to 9.3 min (bands at 320 k-points) on 16 vCPUs, summing to 80 min.", "BoltzTraP2, band interpolation and Boltzmann transport, 5 runs (32 atoms): from 3 s (24 bands, 32 irreducible k-points) to 10 s (26 bands, 1,239 irreducible k-points) on 4 vCPUs, summing to 28 s.", "Together these used 21 vCPU-hours."]}}